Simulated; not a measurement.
{"material": "amorphous Sb₃₁Ge₈Te₃₁Se₃₀", "family": "selector and phase-change alloys", "design": {"base": "Te", "second": "Ge", "second_percent": 8, "third": "Se", "third_percent": 30, "fourth": "Sb", "fourth_percent": 31}, "nominal_atomic_percent": {"Ge": 8.0, "Sb": 31.0, "Se": 30.0, "Te": 31.0}, "method": "A learned potential (a NEP) cooled 6 melts of about 100 atoms (starting temperature 1200 K) at 0.7 K/ps, under 0.3 GPa, and another, PET-MAD, annealed them. r²SCAN+rVV10 then relaxed each glass's atoms and volume at 0 K. The melts were cooled under a load, which was chosen to bring six trial glasses near their measured densities. So fast a quench leaves more disorder than a real glass has, and the composition may really crystallise or unmix. VASP then calculated the cells in r²SCAN+rVV10 at one k-point, without spin. A cell counts as relaxed if no force is over 0.15 eV/Å. A learned potential proposes how the ions follow a strain or a field, and directions in which it slides are pinned. That can leave one cell's modulus a fifth too high. The moduli are Voigt's averages, an upper bound. Neighbours are counted within 0.4 Å of the sum of their covalent radii but not across four-membered rings, and their means are over the atoms. The mean bond length averages each kind of bond's median. The formation energy is from the elements' crystals and molecules, whose runs had their own cutoff and k-meshes, with no correction. The electrons' responses are plain r²SCAN's. The spectrum is of independent electrons on a finer mesh, with the empty bands raised by HSE06's shift. Tauc's line is fitted where α is 100,000 to 400,000 per cm. The index is at 1550 nm, from that spectrum alone. The index leaves out the defects' absorption, below the Tauc gap or under 0.25 eV in r²SCAN. A nearly gapless cell's index can be a fifth from the others'.", "check_against_measurements": {"summary": "Against measurements on chalcogenide films and glasses, this method's mean error, and its root-mean-square error in a change, were: density 3% low and 4% (32 cases, and 1 with no value); Young's modulus 14% low and 20% (32 cases); index 7% high and 11% (18 cases); dielectric constant κ 4% high and 24% (8 cases, and 2 with no value); Tauc gap 22% low and 29% (27 cases). Over amorphous materials of all sorts, they were 1% high and 2% for 50 bond lengths, and 1% high and 13% for 53 coordination numbers. Between like materials the Tauc gap did no better than predicting no change. There were too few cases to judge dielectric constant κ. No formation energy or thermal conductivity was compared.", "properties": {"density": {"bar": "met", "least_change_taken_as_resolved": "10%"}, "Young's modulus": {"bar": "missed, with an error in a change of 20%, against a bar of 13% and 44% for predicting no change", "least_change_taken_as_resolved": "22%"}, "refractive index": {"bar": "missed, with an error in a change of 11%, against a bar of 3.5% and 22% for predicting no change", "least_change_taken_as_resolved": "13%"}, "mean bond length": {"bar": "missed, with an error in a change of 2.7% among films, against a bar of 2% and 22% for predicting no change", "least_change_taken_as_resolved": "4%"}, "mean coordination number": {"bar": "missed, with an error in a change of 13% (15% among films), against a bar of 10% and 69% for predicting no change", "least_change_taken_as_resolved": "17%"}}, "failed": {"Tauc gap, between like materials": "an error in a change of 29%, against a bar of 9% and 24% for predicting no change"}}, "remarks": ["Tauc's line is fitted to the cells' mean r²SCAN spectrum of independent electrons, raised by that much, where α is 100,000 to 400,000 cm⁻¹."], "density_g_per_cm3": {"mean": 5.406, "standard_error": 0.03, "cells": 6}, "youngs_modulus_gpa": {"mean": 19.463, "standard_error": 1.04, "cells": 6}, "refractive_index": {"mean": 3.928, "standard_error": 0.04, "cells": 4}, "static_dielectric_constant": {"mean": 33.371, "standard_error": 2.03, "cells": 3}, "tauc_gap_ev": {"mean": 0.95, "standard_error": 0.038, "cells": 4}, "mean_coordination": {"mean": 2.68, "standard_error": 0.036, "cells": 6}, "mean_bond_length_angstrom": {"mean": 2.723, "standard_error": 0.007, "cells": 6}, "formation_energy_ev_per_atom": {"mean": -0.095, "standard_error": 0.004, "cells": 6}, "reuss_lower_bound_on_youngs_modulus_gpa": 16.777, "neighbours": {"Ge": {"Sb": {"number": 0.104, "median_distance_angstrom": 2.748}, "Se": {"number": 2.125, "median_distance_angstrom": 2.383}, "Te": {"number": 1.583, "median_distance_angstrom": 2.636}}, "Sb": {"Ge": {"number": 0.027, "median_distance_angstrom": 2.748}, "Sb": {"number": 0.097, "median_distance_angstrom": 2.943}, "Se": {"number": 1.505, "median_distance_angstrom": 2.657}, "Te": {"number": 1.71, "median_distance_angstrom": 2.899}}, "Se": {"Ge": {"number": 0.567, "median_distance_angstrom": 2.383}, "Sb": {"number": 1.556, "median_distance_angstrom": 2.657}}, "Te": {"Ge": {"number": 0.409, "median_distance_angstrom": 2.636}, "Sb": {"number": 1.71, "median_distance_angstrom": 2.899}, "Te": {"number": 0.151, "median_distance_angstrom": 2.844}}}, "spectrum": {"note": "Near and below the gap it includes the defect states that so fast a quench leaves.", "photon_energy_ev": [0.4, 0.9, 1.4, 1.9, 2.4, 2.9, 3.4, 3.9], "epsilon_2": [5.084, 1.105, 4.686, 10.997, 15.658, 17.263, 15.734, 13.465]}, "notes_on_the_results": {"remarks": ["Cell 4 gave no response to a field. Its gap in r²SCAN is under 0.25 eV, which is too narrow for a finite field.", "HSE06's highest filled and lowest empty levels at Γ, which may be a defect's, lie 1.20, 1.02, 1.02, 0.24 eV apart in the cells. It puts the six levels on each side of the gap 0.32 eV further apart, on average, than r²SCAN does.", "The cells' own indices are 3.833, 3.913, 4.029, 3.935, and those cells' mean density is 5.435 g/cm³."]}, "run_times": ["melt and quench on a learned NEP in LAMMPS, and an anneal on PET-MAD-S 1.6, 6 runs (97 to 103 atoms): 712 to 796 s each on 4 vCPUs (Intel Xeon).", "r²SCAN+rVV10 relaxation in VASP, 6 runs (97 to 103 atoms): 433 to 1,764 s each on 16 vCPUs (AMD EPYC, Intel Xeon).", "r²SCAN response to a field in VASP, 3 runs (97 to 103 atoms): 1,430 to 3,193 s each on 16 vCPUs (AMD EPYC, Intel Xeon).", "r²SCAN+rVV10 force constants in VASP, 3 runs (97 to 103 atoms): 511 to 898 s each on 16 vCPUs (AMD EPYC, Intel Xeon).", "r²SCAN+rVV10 elastic constants in VASP, 6 runs (97 to 103 atoms): 953 to 1,574 s each on 16 vCPUs (AMD EPYC, Intel Xeon).", "HSE06 levels in VASP, 4 runs (97 to 103 atoms): 169 to 323 s each on 16 vCPUs (AMD EPYC, Intel Xeon).", "r²SCAN optical spectrum in VASP, 4 runs (97 to 103 atoms): 345 to 745 s each on 16 vCPUs (Intel Xeon).", "r²SCAN response to a field in VASP, with no result: 137 s on 16 vCPUs (AMD EPYC)."]}